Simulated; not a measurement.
{"material": "amorphous SiO₂/largely crystalline HfO₂ with an oxide layer of 75% Ta and 25% Nb", "family": "dipole layers between amorphous silica and largely crystalline hafnia", "design": {"dopant": "Ta", "codopant": "Nb", "share": 25}, "added_cations_1e14_per_cm2": {"Nb": 1.81, "Ta": 5.44}, "method": "Learned potentials made this structure. NEP89 quenched the two films, and PET-MAD relaxed them, and then, with every mass set to 25 u, melted the middle of the stack at 5000 K, held it at 3200 K for 4.5 ps, cooled it to 1400 K in 9 ps and then to 100 K, and relaxed it. r²SCAN at 500 eV (PAW, Γ point, dipole correction) then relaxed it for up to 12 steps, towards 0.12 eV/Å. Atoms tagged 0 stayed where the potentials put them, and those tagged 2 moved as one body. The undoped stacks' and crystalline oxides' values were calculated beforehand in the DFT code, with the same PAW files. A threshold shift is the vacuum step of a blank, which is the same stack with a layer of HfO₂, less this stack's.", "check_against_measurements": "This method missed its check: for six elements, differences between mean shifts were 0.32 V off, where 0.25 was allowed and predicting no change gives 0.44. That supports a large change's direction, and not its size. The other quantities are unchecked. No measured shift was compared for Nb.", "limits": "There is no silicon channel, gate metal or fixed charge, and the layer was put at the interface by hand. The potentials have no explicit long-range electrostatics. PET-MAD's energies favour large dipoles more than r²SCAN's do, so it probably exaggerates differences between layers. The slab's free faces can set its gap. The melt's height is fixed by an assumed volume for each oxide, which the added thickness mostly repeats.", "note": "This is one small glass. Its step scatters from glass to glass by 0.6 to 1.2 V, depending on the layer, so only the mean of many is a prediction. A state's shares are as the DFT code divides it among the atoms, and another division would give other shares.", "zero_of_the_shifts": "The blank only adds HfO₂ to HfO₂, which should shift nothing, yet its vacuum step lies 0.26 ± 0.05 V from that of the stack with no layer, for an unknown cause. So the zero of these shifts is unsure by about that much, and those from the blank were mostly more negative than the measured ones. This layer's mean shift is negative from the blank and positive from the stack with no layer, so the calculation doesn't show which way it moves a threshold.", "threshold_shift_of_all_cells_V": {"mean": -0.196, "standard_error": 0.076, "cells": 127, "mean_from_the_stack_with_no_layer": 0.067}, "r2SCAN": {"vacuum_step_hafnia_less_silica_eV": -1.852, "slab_gap_eV": 3.509, "highest_filled_state_shares": {"O": 0.96, "Si": 0.01, "Hf": 0.01, "Ta": 0.02, "Nb": 0.01}, "lowest_empty_state_shares": {"O": 0.31, "Si": 0.0, "Hf": 0.01, "Ta": 0.13, "Nb": 0.54}, "threshold_shift_V": 0.293, "largest_force_left_eV_per_angstrom": 0.042, "dopants": {"Nb": {"effective_coordination_number": 5.03, "oxygen_bond_angstrom": 1.946, "share_of_its_oxygens_on_Si": 0.2, "share_of_its_oxygens_on_Hf": 0.3}, "Ta": {"effective_coordination_number": 5.09, "oxygen_bond_angstrom": 1.939, "share_of_its_oxygens_on_Si": 0.33, "share_of_its_oxygens_on_Hf": 0.21}}, "Si_O_Si_bridges": 42, "oxygens_on_one_Si": 12, "O_O_bonds": 0}, "structure_from_the_learned_potentials": {"cell_angstrom": [10.5, 10.5, 30.0], "elements": "O O Si O O O O Si Si O O Si O O O Si O O Si Si Si O O Si O O O Si O O Si Si O O O O O Si Si O O O Si Si O O Si O O Si O O O O O O O O O Si O Si Si O O O O Si Si O O Si O Hf O Hf O Hf Hf O O Hf Hf O O O O Hf O O O O O O O Hf O Hf O Hf O Hf O O Hf O O Hf O O O Hf O Hf O O O O O Hf O O O Hf O O O O Hf Hf O Hf Hf Hf O O O Hf O O O O O Hf O O O O O O O O O Ta O Nb O O O O O Ta O Nb Ta Ta Ta O O O O Ta", "tags": "0111010001010011100100100000110011000100101011101110101000011010111101111122111211212222112221121111121221112222222211111211121212211212222112221111111111111111111111111111", "positions_angstrom": [[2.293, 9.936, 7.303], [7.775, 0.77, 10.235], [3.941, 9.918, 11.249], [2.541, 5.799, 10.6], [10.026, 10.475, 7.508], [8.188, 3.066, 11.669], [7.614, 9.796, 6.2], [3.198, 8.731, 6.709], [0.568, 2.601, 8.776], [1.522, 2.519, 12.206], [9.346, 1.275, 5.411], [3.008, 2.111, 11.716], [1.461, 1.271, 8.784], [9.196, 4.045, 5.543], [3.885, 1.821, 13.059], [6.274, 6.171, 9.939], [7.654, 8.279, 13.102], [6.15, 9.936, 8.355], [1.002, 10.329, 8.203], [3.467, 0.393, 13.786], [3.392, 6.002, 7.585], [3.493, 7.612, 7.862], [0.656, 5.51, 16.542], [0.441, 7.893, 5.909], [5.853, 1.203, 6.394], [0.282, 7.858, 7.55], [1.754, 5.787, 7.652], [6.083, 5.442, 6.851], [9.345, 8.442, 11.271], [7.247, 7.372, 10.433], [0.398, 6.431, 8.361], [9.341, 2.633, 6.332], [6.698, 4.793, 10.689], [3.61, 3.301, 10.793], [2.081, 8.043, 5.637], [0.166, 2.857, 7.234], [4.703, 9.292, 6.227], [2.881, 4.397, 9.848], [6.062, 10.117, 6.739], [10.09, 9.16, 5.327], [3.239, 6.788, 12.882], [6.029, 2.026, 8.854], [3.49, 6.951, 11.272], [9.2, 10.286, 6.103], [1.147, 7.976, 12.052], [1.454, 3.803, 9.378], [7.526, 4.484, 12.078], [9.614, 5.577, 7.765], [9.826, 1.048, 11.812], [1.132, 7.019, 16.869], [9.714, 2.491, 9.629], [6.267, 6.156, 8.294], [3.39, 8.493, 10.711], [4.55, 5.86, 6.384], [9.664, 0.029, 14.124], [10.116, 6.56, 5.397], [7.469, 5.895, 6.077], [5.995, 3.833, 6.854], [8.076, 2.392, 7.312], [6.328, 0.554, 9.546], [5.358, 10.453, 10.677], [9.087, 5.544, 6.188], [8.84, 1.853, 10.821], [3.85, 4.76, 8.555], [0.792, 9.414, 9.612], [6.796, 4.233, 13.544], [4.906, 6.516, 10.684], [0.334, 8.261, 10.668], [6.465, 2.39, 7.337], [4.151, 0.265, 15.229], [0.276, 6.807, 9.89], [8.17, 7.443, 11.756], [6.426, 4.638, 20.911], [8.143, 0.776, 20.526], [4.661, 0.51, 22.663], [8.153, 1.771, 24.242], [8.654, 4.622, 15.528], [1.227, 5.882, 20.554], [2.954, 3.295, 19.223], [6.399, 2.922, 24.671], [7.883, 1.94, 15.713], [6.35, 8.502, 19.485], [9.9, 4.357, 23.14], [6.428, 1.928, 20.637], [4.661, 5.759, 22.658], [9.906, 0.481, 24.616], [1.15, 0.515, 22.659], [4.655, 7.019, 24.239], [1.189, 4.447, 19.15], [8.004, 7.415, 19.003], [9.909, 8.172, 24.669], [8.157, 8.487, 22.856], [4.658, 8.486, 22.851], [6.453, 9.882, 21.008], [8.232, 4.529, 19.131], [4.654, 1.772, 24.242], [4.663, 9.809, 19.118], [4.665, 5.952, 20.548], [8.019, 9.931, 18.864], [6.407, 3.448, 19.148], [2.925, 1.852, 20.657], [1.151, 1.772, 24.241], [1.152, 9.525, 19.21], [1.15, 3.239, 22.849], [1.153, 7.022, 24.236], [9.838, 1.912, 20.672], [2.865, 7.149, 20.743], [9.915, 3.358, 19.226], [6.41, 0.481, 24.614], [4.653, 3.233, 22.847], [2.903, 5.73, 24.601], [9.906, 9.609, 23.143], [8.149, 5.765, 22.659], [2.902, 4.352, 23.137], [8.151, 3.238, 22.851], [1.145, 5.762, 22.656], [2.942, 4.611, 21.013], [4.763, 7.334, 19.008], [6.411, 7.134, 20.94], [9.757, 8.634, 18.969], [2.914, 9.864, 21.011], [2.904, 8.169, 24.667], [1.109, 1.888, 18.945], [4.674, 0.763, 20.517], [9.927, 4.674, 21.014], [6.404, 5.73, 24.615], [10.131, 7.117, 20.264], [6.404, 8.171, 24.673], [3.013, 8.549, 19.305], [6.409, 9.605, 23.145], [8.161, 0.514, 22.661], [1.13, 0.565, 20.555], [8.202, 6.0, 20.517], [6.402, 4.356, 23.142], [5.146, 2.661, 15.579], [9.901, 2.923, 24.669], [2.904, 0.48, 24.61], [8.155, 7.019, 24.243], [2.902, 2.921, 24.667], [4.618, 4.526, 19.098], [9.785, 9.874, 20.916], [1.156, 8.489, 22.845], [9.9, 5.731, 24.611], [2.907, 9.605, 23.142], [8.11, 1.974, 18.645], [0.932, 5.267, 13.988], [1.84, 0.303, 13.774], [9.994, 0.405, 17.173], [9.845, 3.057, 13.84], [10.275, 3.14, 17.181], [8.433, 5.883, 12.233], [2.86, 2.769, 17.214], [6.082, 0.614, 17.161], [8.846, 8.95, 14.431], [10.343, 7.951, 17.215], [4.326, 1.452, 16.715], [1.063, 2.266, 15.282], [10.164, 7.702, 14.305], [2.934, 0.663, 10.951], [4.715, 2.03, 18.77], [2.03, 7.089, 18.23], [1.099, 1.437, 17.014], [1.97, 7.484, 15.508], [6.96, 3.568, 15.419], [0.338, 1.539, 13.347], [7.956, 0.603, 17.085], [10.426, 4.096, 15.441], [6.559, 4.083, 17.129], [2.559, 0.293, 17.151], [7.976, 9.414, 16.059], [4.078, 9.711, 12.855], [1.499, 6.984, 13.724]]}, "structure_after_r2SCAN": {"cell_angstrom": [10.5, 10.5, 30.0], "elements": "O O Si O O O O Si Si O O Si O O O Si O O Si Si Si O O Si O O O Si O O Si Si O O O O O Si Si O O O Si Si O O Si O O Si O O O O O O O O O Si O Si Si O O O O Si Si O O Si O Hf O Hf O Hf Hf O O Hf Hf O O O O Hf O O O O O O O Hf O Hf O Hf O Hf O O Hf O O Hf O O O Hf O Hf O O O O O Hf O O O Hf O O O O Hf Hf O Hf Hf Hf O O O Hf O O O O O Hf O O O O O O O O O Ta O Nb O O O O O Ta O Nb Ta Ta Ta O O O O Ta", "tags": "0111010001010011100100100000110011000100101011101110101000011010111101111122111211212222112221121111121221112222222211111211121212211212222112221111111111111111111111111111", "positions_angstrom": [[2.293, 9.936, 7.303], [7.853, 0.775, 10.186], [4.072, 9.863, 11.2], [2.628, 5.778, 10.628], [10.026, 10.475, 7.508], [8.244, 3.024, 11.7], [7.614, 9.796, 6.2], [3.198, 8.731, 6.709], [0.568, 2.601, 8.776], [1.677, 2.488, 12.059], [9.346, 1.275, 5.411], [3.154, 2.052, 11.578], [1.461, 1.271, 8.784], [9.196, 4.045, 5.543], [4.044, 1.791, 12.914], [6.395, 6.165, 9.911], [7.767, 8.276, 13.09], [6.15, 9.936, 8.355], [1.002, 10.329, 8.203], [3.615, 0.417, 13.715], [3.392, 6.002, 7.585], [3.493, 7.612, 7.862], [0.843, 5.703, 16.389], [0.441, 7.893, 5.909], [5.853, 1.203, 6.394], [0.282, 7.858, 7.55], [1.754, 5.787, 7.652], [6.083, 5.442, 6.851], [9.455, 8.462, 11.272], [7.305, 7.412, 10.429], [0.398, 6.431, 8.361], [9.341, 2.633, 6.332], [6.963, 4.78, 10.524], [3.724, 3.26, 10.676], [2.081, 8.043, 5.637], [0.166, 2.857, 7.234], [4.703, 9.292, 6.227], [2.908, 4.378, 9.837], [6.062, 10.117, 6.739], [10.09, 9.16, 5.327], [3.436, 6.852, 12.853], [6.029, 2.026, 8.854], [3.649, 6.901, 11.238], [9.2, 10.286, 6.103], [1.332, 8.066, 11.968], [1.473, 3.795, 9.386], [7.69, 4.519, 11.963], [9.614, 5.577, 7.765], [9.963, 1.069, 11.712], [1.359, 7.187, 16.738], [9.702, 2.565, 9.601], [6.267, 6.156, 8.294], [3.623, 8.422, 10.621], [4.55, 5.86, 6.384], [9.788, 0.116, 14.012], [10.116, 6.56, 5.397], [7.469, 5.895, 6.077], [5.995, 3.833, 6.854], [8.076, 2.392, 7.312], [6.388, 0.56, 9.532], [5.502, 10.444, 10.722], [9.087, 5.544, 6.188], [8.9, 1.856, 10.792], [3.85, 4.76, 8.555], [0.854, 9.411, 9.588], [6.88, 4.406, 13.396], [5.049, 6.332, 10.75], [0.426, 8.267, 10.639], [6.465, 2.39, 7.337], [4.418, 0.358, 15.099], [0.333, 6.799, 9.897], [8.268, 7.466, 11.729], [6.723, 4.928, 20.66], [8.434, 1.062, 20.291], [4.966, 0.807, 22.406], [8.458, 2.069, 23.985], [8.886, 4.796, 15.278], [1.539, 6.178, 20.26], [3.256, 3.562, 18.969], [6.704, 3.22, 24.414], [8.124, 2.14, 15.513], [6.636, 8.774, 19.224], [10.204, 4.654, 22.883], [6.728, 2.216, 20.416], [4.965, 6.056, 22.401], [10.211, 0.778, 24.359], [1.455, 0.812, 22.402], [4.96, 7.316, 23.982], [1.49, 4.688, 18.906], [8.293, 7.681, 18.76], [10.214, 8.469, 24.412], [8.461, 8.785, 22.599], [4.963, 8.783, 22.594], [6.74, 10.161, 20.752], [8.528, 4.797, 18.885], [4.959, 2.069, 23.985], [4.937, 10.091, 18.872], [4.954, 6.238, 20.292], [8.318, 10.196, 18.668], [6.705, 3.723, 18.915], [3.222, 2.134, 20.406], [1.456, 2.069, 23.984], [1.44, 9.782, 18.993], [1.455, 3.536, 22.592], [1.457, 7.32, 23.979], [10.13, 2.192, 20.451], [3.172, 7.453, 20.535], [10.213, 3.622, 19.001], [6.715, 0.778, 24.357], [4.958, 3.53, 22.59], [3.208, 6.027, 24.344], [10.211, 9.906, 22.886], [8.454, 6.062, 22.402], [3.207, 4.65, 22.88], [8.456, 3.535, 22.594], [1.45, 6.06, 22.399], [3.238, 4.906, 20.751], [5.034, 7.612, 18.752], [6.696, 7.422, 20.679], [10.036, 8.909, 18.766], [3.219, 10.152, 20.757], [3.208, 8.467, 24.41], [1.385, 2.144, 18.718], [4.977, 1.043, 20.272], [10.236, 4.96, 20.751], [6.709, 6.027, 24.358], [10.404, 7.398, 20.061], [6.708, 8.468, 24.416], [3.295, 8.828, 19.08], [6.714, 9.902, 22.888], [8.466, 0.811, 22.404], [1.424, 0.84, 20.309], [8.502, 6.276, 20.26], [6.707, 4.654, 22.885], [5.423, 2.789, 15.401], [10.206, 3.22, 24.412], [3.208, 0.777, 24.353], [8.46, 7.316, 23.986], [3.207, 3.218, 24.41], [4.911, 4.8, 18.856], [10.088, 10.158, 20.679], [1.46, 8.786, 22.588], [10.205, 6.028, 24.354], [3.211, 9.902, 22.885], [8.393, 2.226, 18.413], [1.144, 5.393, 13.831], [1.989, 0.374, 13.797], [10.283, 0.619, 16.972], [10.038, 3.145, 13.683], [10.54, 3.336, 16.969], [8.605, 5.904, 12.134], [3.148, 2.963, 16.985], [6.375, 0.808, 16.991], [9.006, 9.022, 14.348], [10.611, 8.177, 17.036], [4.617, 1.593, 16.542], [1.335, 2.495, 15.073], [10.373, 7.824, 14.236], [3.062, 0.591, 10.842], [5.027, 2.301, 18.547], [2.227, 7.254, 18.137], [1.394, 1.657, 16.801], [2.241, 7.648, 15.412], [7.186, 3.772, 15.224], [0.486, 1.597, 13.238], [8.252, 0.821, 16.88], [10.666, 4.272, 15.232], [6.791, 4.345, 16.907], [2.837, 0.495, 17.006], [8.205, 9.56, 15.984], [4.122, 9.669, 12.812], [1.709, 7.124, 13.648]]}, "run_times": ["melt and quench of 2 cells with the learned potential PET-MAD, 64 runs (172 atoms): 3,466 to 6,627 s each on 4 vCPUs (AMD EPYC, Intel Xeon).", "r²SCAN relaxation, 128 runs (172 atoms): 137 to 808 s each on 16 vCPUs (AMD EPYC, Intel Xeon).", "HSE06 single point, 4 runs (172 atoms): 474 to 618 s each on 16 vCPUs (AMD EPYC)."]}